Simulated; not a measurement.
{"formula": "Al2O3", "crystal": "Al2O3", "space_group": "R-3c", "property": "how much a point defect lowers the lattice thermal conductivity", "of": {"defect": "Bi on Al's site", "site": "12c (0, 0, 0.1482)", "charge": 0, "unpaired_electrons": 0, "guest's_distance_from_that_site_in_r²SCAN_Å": 0.36, "masses_amu": {"Bi": 209.0, "Al": 27.0}, "1e20_per_cm3_as_percent_of_the_atoms": 0.085}, "series": ["Defects on Al's site in Al2O3, at a charge of 0, as scatterers of heat", "Bi on Al's site in Al2O3, at each charge, as a scatterer of heat", "Bi on Al's site in different crystals, at a charge of 0, as a scatterer of heat"], "method": {"programs": "VASP 6.6.1 for the forces, phono3py 4.13 for three-phonon scattering and the Boltzmann equation, FourPhonon 1.3 for four-phonon scattering, and our own scripts for the sum over the three lowest branches, isotope scattering (by Tamura's formula), relaxations, force constants and T-matrix", "steps": ["The defect's spin and starting structure were taken from a separate search of ours in VASP, among several structures. By that search's energies in r²SCAN, set against HSE06's band edges, this is its stable charge for Fermi levels from 2.88 to 7.22 eV above the valence-band top, in a gap of 8.11 eV.", "It was relaxed in r²SCAN in supercells of 80 and 160 sites, and from r²SCAN's structure in HSE06 and in PBEsol in 80, each at that method's own lattice constants. Its distances and stretching constants are given for the large supercell in r²SCAN, and for the small one in the other two.", "In each of those, force constants were calculated for the guest and its first neighbours, and for any far-moved or spin-bearing atoms and their neighbours, by moves of ±0.02 Å, with symmetry used for equivalent atoms. In r²SCAN's small supercell that was done for the nearest 17 atoms, out to about the second neighbours, and every method takes the outer ones' part from there. In r²SCAN's large supercell it was also done for 6 atoms at the ends of the bonds beyond those that the strain weakens most, and every method takes their part from there. HSE06 and PBEsol take the change from the small supercell to the large one from r²SCAN. Further out, to about 8 Å, the change in the force constants comes from the defect's strain and the pure crystal's third-order constants.", "Each phonon's rate of scattering is the T-matrix's, which holds to all orders for one defect in an endless crystal (after Mingo and others, 2010). It's averaged over the defect's orientations, multiplied by the concentration, and added to the phonon's other rates. A rate that is given for a frequency is a weighted mean over the phonons within about 12% of it, each scaled to it as the fourth power (or within about 20% and as the square, for the pure crystal's). So near a sharp resonance it can be far from the rate at that very frequency. Mass and bonds interfere, so their separate parts don't add up to the whole. A resonance here is a frequency at which one scattering channel's phase shift rises through an odd multiple of π/2, where that channel scatters as strongly as it can. It may be sharp or very broad, and is counted only if the shift goes on by at least 0.1π before it falls back. The shifts are found with the crystal's spectrum smoothed over about 0.2% of its highest frequency, so a resonance that needs a sharper feature of that spectrum, such as a flat band's edge, isn't counted. In 200 tests on coarser grids of frequencies and wavevectors, 96% gave the same result within 3%. In the others the lowest resonance moved by up to 60%, or was found on only one grid.", "The pure crystal was relaxed in each method, at 0 K and with no thermal expansion. HSE06's was relaxed in r²SCAN with the hybrid's change in the forces and stress added, as found in a supercell of 80 atoms.", "Its harmonic force constants come from moving each atom by ±0.02 Å, in r²SCAN in a supercell of 160 atoms. HSE06's and PBEsol's are those, plus the method's own difference from r²SCAN in 80 atoms. Each supercell has one k-point, away from Γ, and a cutoff of 420 eV. The dipoles' long-range part has VASP's Born charges in PBEsol, and the electronic permittivity in r²SCAN from our DFT code. It's multiplied by 1.01 in HSE06 and 0.92 in PBEsol, as fitted to their distant force constants.", "Its third- and fourth-order constants were fitted to the forces in small, randomly shaken supercells, in r²SCAN and in PBEsol. HSE06 has no fit of its own. It takes r²SCAN's, with the third order multiplied by 0.99, the ratio of the two methods' cubic forces in one shaken supercell.", "The conductivity is the lattice's alone, with three-phonon, four-phonon and natural isotope scattering, and is a mean over directions unless one is named. Relaxation times were summed over a mesh of 2,535 wavevectors, except in the three lowest branches, which our own script summed over 6,000 distinct ones that crowd towards Γ. There the three- and four-phonon rates are interpolated, with the three-phonon ones near Γ calculated on meshes two and four times as fine. For longer waves than were calculated, both are taken to fall as the square of the frequency. What the full solution of the Boltzmann equation adds to the relaxation times' result was taken from a mesh of 441 wavevectors, and the tunnelling between branches was added."], "known_error": "This method missed our pass mark against measurements at 300 K. For 11 impurities that give few free carriers, r²SCAN's added thermal resistivity is typically off by a factor of 1.6, either way, where the mark was 1.5. The worst three are off by 2.5 to 3, and the conductivity itself typically by 22%. Of 21 pairs of their samples that differ clearly, 15 are in the right order. A twelfth impurity gave no result. No oxide is in that check. The change in the force constants is cut off beyond the nearest atoms, in every method alike. Against r²SCAN's own forces for a frozen sound wave, on ten dopants, that put the bonds' part of the scattering off by about 10% in the middle of the acoustic band, and by a typical factor of 1.5 (2.7 at worst) at the lowest frequencies tested, either way. Against published calculations of 12 defects, r²SCAN's added resistivity is within 40% for nine. For three shallow dopants it's about two to four times smaller than theirs, which we haven't explained."}, "results": {"r²SCAN": {"mean_conductivity_at_300_K_W_per_m_K": {"pure": 38.8, "1e17 per cm³": 38.8, "1e18 per cm³": 38.3, "1e19 per cm³": 35.2, "1e20 per cm³": 24.7, "1e21 per cm³": 10.2}, "defects_per_cm3_that_lower_it_by": {"a tenth": 1.1e+19, "half": 2.1e+20}, "with_1e20_defects_per_cm3": {"fall_at_300_K_percent": 36, "added_thermal_resistivity_at_300_K_m_K_per_kW": 15, "conductivity_at_300_K_with_part_of_the_scattering_W_per_m_K": {"the change of mass alone": 27.3, "the change of the bonds alone": 31.2}, "other_conductivities_W_per_m_K": {"across c, at 300 K": {"pure": 38.9, "with_defects": 24.9}, "along c, at 300 K": {"pure": 38.7, "with_defects": 24.2}, "at 200 K": {"pure": 76.0, "with_defects": 36.9}, "at 400 K": {"pure": 26.5, "with_defects": 19.0}, "at 600 K": {"pure": 16.7, "with_defects": 13.4}, "with boundaries that limit free paths to 20 nm, at 300 K": {"pure": 13.3, "with_defects": 10.5}, "with boundaries that limit free paths to 100 nm, at 300 K": {"pure": 22.5, "with_defects": 15.4}, "with boundaries that limit free paths to 1000 nm, at 300 K": {"pure": 32.2, "with_defects": 19.9}}, "below_which_half_of_the_heat_is_carried_by_relaxation_times_at_300_K": {"frequency_THz": {"pure": 5.1}, "free_path_nm": {"pure": 53}}, "mean_scattering_rates_of_phonons_at_300_K_per_ns": {"2 THz": {"by_the_defects": 10, "by_their_mass_alone": 6.3, "by_their_bonds_alone": 0.63, "in_the_pure_crystal": 33}, "3 THz": {"by_the_defects": 490, "by_their_mass_alone": 130, "by_their_bonds_alone": 3.4, "in_the_pure_crystal": 75}, "4 THz": {"by_the_defects": 230, "by_their_mass_alone": 520, "by_their_bonds_alone": 12, "in_the_pure_crystal": 130}, "6 THz": {"by_the_defects": 100, "by_their_mass_alone": 78, "by_their_bonds_alone": 130, "in_the_pure_crystal": 260}, "8 THz": {"by_the_defects": 140, "by_their_mass_alone": 69, "by_their_bonds_alone": 160, "in_the_pure_crystal": 360}, "12 THz": {"by_the_defects": 220, "by_their_mass_alone": 43, "by_their_bonds_alone": 200, "in_the_pure_crystal": 350}}}, "lowest_resonance": {"frequency_THz": 2.9}, "the_guest's_neighbours": [{"to": "3 O", "distance_Å": 2.14, "stretching_constant_eV_per_Å2": 12.8}, {"to": "3 O", "distance_Å": 2.34, "stretching_constant_eV_per_Å2": 3.5}], "Al's_neighbours_in_the_pure_crystal": [{"to": "3 O", "distance_Å": 1.85, "stretching_constant_eV_per_Å2": 6.7}, {"to": "3 O", "distance_Å": 1.97, "stretching_constant_eV_per_Å2": 1.5}], "principal_stiffnesses_against_moving_that_atom_alone_eV_per_Å2": {"Bi": [18.2, 31.9, 31.9], "Al in the pure crystal": [20.3, 23.0, 23.0]}}, "HSE06": {"mean_conductivity_at_300_K_W_per_m_K": {"pure": 36.7, "1e17 per cm³": 36.6, "1e18 per cm³": 36.2, "1e19 per cm³": 33.3, "1e20 per cm³": 23.6, "1e21 per cm³": 9.86}, "defects_per_cm3_that_lower_it_by": {"a tenth": 1.1e+19, "half": 2.2e+20}, "with_1e20_defects_per_cm3": {"fall_at_300_K_percent": 36, "added_thermal_resistivity_at_300_K_m_K_per_kW": 15, "conductivity_at_300_K_with_part_of_the_scattering_W_per_m_K": {"the change of mass alone": 26.1, "the change of the bonds alone": 29.6}, "other_conductivities_W_per_m_K": {"across c, at 300 K": {"pure": 36.7, "with_defects": 23.8}, "along c, at 300 K": {"pure": 36.6, "with_defects": 23.1}, "at 200 K": {"pure": 71.3, "with_defects": 35.2}, "at 400 K": {"pure": 25.2, "with_defects": 18.2}, "at 600 K": {"pure": 15.9, "with_defects": 12.9}, "with boundaries that limit free paths to 20 nm, at 300 K": {"pure": 12.9, "with_defects": 10.2}, "with boundaries that limit free paths to 100 nm, at 300 K": {"pure": 21.5, "with_defects": 14.8}, "with boundaries that limit free paths to 1000 nm, at 300 K": {"pure": 30.5, "with_defects": 19.1}}, "below_which_half_of_the_heat_is_carried_by_relaxation_times_at_300_K": {"frequency_THz": {"pure": 5.1}, "free_path_nm": {"pure": 51}}, "mean_scattering_rates_of_phonons_at_300_K_per_ns": {"2 THz": {"by_the_defects": 11, "by_their_mass_alone": 6.6, "by_their_bonds_alone": 0.71, "in_the_pure_crystal": 35}, "3 THz": {"by_the_defects": 500, "by_their_mass_alone": 150, "by_their_bonds_alone": 3.8, "in_the_pure_crystal": 80}, "4 THz": {"by_the_defects": 210, "by_their_mass_alone": 480, "by_their_bonds_alone": 14, "in_the_pure_crystal": 140}, "6 THz": {"by_the_defects": 110, "by_their_mass_alone": 75, "by_their_bonds_alone": 150, "in_the_pure_crystal": 280}, "8 THz": {"by_the_defects": 140, "by_their_mass_alone": 67, "by_their_bonds_alone": 160, "in_the_pure_crystal": 380}, "12 THz": {"by_the_defects": 220, "by_their_mass_alone": 42, "by_their_bonds_alone": 200, "in_the_pure_crystal": 380}}}, "lowest_resonance": {"frequency_THz": 2.9}, "the_guest's_neighbours": [{"to": "3 O", "distance_Å": 2.13, "stretching_constant_eV_per_Å2": 12.8}, {"to": "3 O", "distance_Å": 2.33, "stretching_constant_eV_per_Å2": 3.4}], "Al's_neighbours_in_the_pure_crystal": [{"to": "3 O", "distance_Å": 1.85, "stretching_constant_eV_per_Å2": 6.4}, {"to": "3 O", "distance_Å": 1.97, "stretching_constant_eV_per_Å2": 1.4}], "principal_stiffnesses_against_moving_that_atom_alone_eV_per_Å2": {"Bi": [18.2, 31.3, 31.3], "Al in the pure crystal": [19.9, 22.7, 22.7]}}, "PBEsol": {"mean_conductivity_at_300_K_W_per_m_K": {"pure": 35.9, "1e17 per cm³": 35.9, "1e18 per cm³": 35.4, "1e19 per cm³": 32.6, "1e20 per cm³": 23.2, "1e21 per cm³": 9.7}, "defects_per_cm3_that_lower_it_by": {"a tenth": 1.1e+19, "half": 2.3e+20}, "with_1e20_defects_per_cm3": {"fall_at_300_K_percent": 35, "added_thermal_resistivity_at_300_K_m_K_per_kW": 15, "conductivity_at_300_K_with_part_of_the_scattering_W_per_m_K": {"the change of mass alone": 25.4, "the change of the bonds alone": 29.1}, "other_conductivities_W_per_m_K": {"across c, at 300 K": {"pure": 36.1, "with_defects": 23.5}, "along c, at 300 K": {"pure": 35.5, "with_defects": 22.6}, "at 200 K": {"pure": 69.5, "with_defects": 34.7}, "at 400 K": {"pure": 24.7, "with_defects": 17.9}, "at 600 K": {"pure": 15.6, "with_defects": 12.6}, "with boundaries that limit free paths to 20 nm, at 300 K": {"pure": 12.7, "with_defects": 10.1}, "with boundaries that limit free paths to 100 nm, at 300 K": {"pure": 21.2, "with_defects": 14.7}, "with boundaries that limit free paths to 1000 nm, at 300 K": {"pure": 29.9, "with_defects": 18.9}}, "below_which_half_of_the_heat_is_carried_by_relaxation_times_at_300_K": {"frequency_THz": {"pure": 5.0}, "free_path_nm": {"pure": 49}}, "mean_scattering_rates_of_phonons_at_300_K_per_ns": {"2 THz": {"by_the_defects": 13, "by_their_mass_alone": 7.5, "by_their_bonds_alone": 0.66, "in_the_pure_crystal": 36}, "3 THz": {"by_the_defects": 490, "by_their_mass_alone": 190, "by_their_bonds_alone": 3.7, "in_the_pure_crystal": 81}, "4 THz": {"by_the_defects": 180, "by_their_mass_alone": 400, "by_their_bonds_alone": 14, "in_the_pure_crystal": 140}, "6 THz": {"by_the_defects": 100, "by_their_mass_alone": 69, "by_their_bonds_alone": 150, "in_the_pure_crystal": 280}, "8 THz": {"by_the_defects": 140, "by_their_mass_alone": 65, "by_their_bonds_alone": 150, "in_the_pure_crystal": 360}, "12 THz": {"by_the_defects": 200, "by_their_mass_alone": 39, "by_their_bonds_alone": 190, "in_the_pure_crystal": 380}}}, "lowest_resonance": {"frequency_THz": 2.7}, "the_guest's_neighbours": [{"to": "3 O", "distance_Å": 2.14, "stretching_constant_eV_per_Å2": 12.7}, {"to": "3 O", "distance_Å": 2.34, "stretching_constant_eV_per_Å2": 3.4}], "Al's_neighbours_in_the_pure_crystal": [{"to": "3 O", "distance_Å": 1.86, "stretching_constant_eV_per_Å2": 6.4}, {"to": "3 O", "distance_Å": 1.97, "stretching_constant_eV_per_Å2": 1.6}], "principal_stiffnesses_against_moving_that_atom_alone_eV_per_Å2": {"Bi": [16.9, 30.3, 30.3], "Al in the pure crystal": [19.0, 21.7, 21.7]}}}, "agreement": "At 300 K, 1e20 of these defects per cm³ lower the mean conductivity by 36% in r²SCAN, 36% in HSE06 and 35% in PBEsol. So the methods agree closely on the added resistivity, whose largest value is 1.03 times the smallest. Beside that of the Al that it replaces, the guest's mean stiffness is 24% higher in r²SCAN, 24% higher in HSE06 and 24% higher in PBEsol. In every method the change of mass alone scatters more than that of the bonds. The lowest resonance is at 2.9 THz in r²SCAN, 2.9 THz in HSE06 and 2.7 THz in PBEsol.", "structure": {"host": {"cell_in_Å": {"r²SCAN": {"a": 4.754, "c": 12.98}, "HSE06": {"a": 4.751, "c": 12.973}, "PBEsol": {"a": 4.773, "c": 13.008}}, "sites_in_r²SCAN": [["Al", "12c", 0.0, 0.0, 0.1482], ["O", "18e", 0.3063, 0.0, 0.25]], "starting_structure": "a measured one from the Crystallography Open Database"}, "the_guest's_place_in_r²SCAN_as_fractions_of_the_cell": [0.0, 0.0, 0.12], "nearby_atoms_in_r²SCAN_in_Å_from_the_guest_with_x_along_a_and_y_in_the_plane_of_a_and_b": [["Bi", 0.0, 0.0, 0.0], ["O", 1.14, 1.75, -0.5], ["O", -2.08, 0.11, -0.5], ["O", 0.94, -1.86, -0.5], ["O", 1.53, 0.06, 1.76], ["O", -0.82, 1.3, 1.76], ["O", -0.72, -1.36, 1.76], ["Al", -2.46, 1.39, 0.87], ["Al", 0.02, -2.83, 0.87], ["Al", 2.44, 1.44, 0.87], ["Al", 0.0, 0.0, 2.98], ["O", -0.9, -1.36, -2.57], ["O", -0.73, 1.46, -2.57], ["O", 1.63, -0.1, -2.57], ["O", -1.65, 2.62, -0.47], ["O", 3.09, 0.12, -0.47], ["O", -1.44, -2.74, -0.47], ["Al", -2.46, -1.43, -1.35], ["Al", -0.01, 2.85, -1.35], ["Al", 2.47, -1.42, -1.35]]}, "notes": {"on all the methods": ["These values are for this defect alone, spread at random, with no clusters or precipitates. The higher concentrations may be far more than the crystal can dissolve.", "Spin–orbit coupling is left out.", "In r²SCAN, the added resistivity at 1e20 per cm³ changes by 0.33% without the finest mesh of wavevectors, by relaxation times, and by 0.2% if the second neighbours' own force constants come from the strain alone.", "One of the pure crystal's shear moduli can be found from its long waves in two ways, which elasticity requires to agree. As speeds of sound, they differ by 7% in r²SCAN, probably from errors in the supercell's most distant force constants. ", "The pure crystal's own force constants and scattering rates were calculated once beforehand, in 304 core-hours, which the runs below leave out."]}, "run_times": ["r²SCAN relaxation in VASP, 2 runs (80 to 160 atoms): 539 to 544 s each on 16 vCPUs (AMD EPYC).", "r²SCAN force constants in VASP, 5 runs (80 to 160 atoms): 1,631 to 2,323 s each on 16 vCPUs (AMD EPYC, Intel Xeon).", "the change in the force constants, and the supercell's stability, 5 runs: 1 to 2 s each on 4 vCPUs (AMD EPYC, Intel Xeon).", "the T-matrix, and the Boltzmann equation in phono3py, 3 runs: 221 to 299 s each on 16 vCPUs (AMD EPYC, Intel Xeon).", "the scattering's phase shifts, for any resonances, 3 runs: 69 to 79 s each on 16 vCPUs (AMD EPYC, Intel Xeon).", "HSE06 relaxation in VASP (80 atoms): 641 s on 16 vCPUs (AMD EPYC).", "HSE06 force constants in VASP, 2 runs (80 atoms): 2,875 to 3,180 s each on 16 vCPUs (AMD EPYC).", "PBEsol relaxation in VASP (80 atoms): 124 s on 16 vCPUs (Intel Xeon).", "PBEsol force constants in VASP (80 atoms): 762 s on 16 vCPUs (Intel Xeon)."]}